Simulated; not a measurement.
{"formula": "Ca2Pt5InAl2", "space_group": "P4/mbm", "property": "Bader charges", "method": {"name": "r²SCAN, with Bader's analysis of the density", "program": "our DFT code", "known_error": "In our tests on over 100 crystals, our DFT code's and VASP's mean charges of an element differed by 0.01 e in the median, and by about 0.3 e at most, in perchlorates, where our DFT code's match a calculation with all the electrons."}, "notes": ["Sites are numbered by element in the order of the structure's list, and are given only where an element's atoms differ by 0.05 e or more.", "A Bader charge is not an oxidation state: in a salt it's usually smaller, and in an alloy it also counts how the atoms share the space.", "Our own script averages the atoms' charges, and gives any maximum of the density on a bond between two like atoms of a non-metal or metalloid to those atoms.", "Electrons between the atoms, as in an electride, count as an atom's unless the density has a maximum there.", "The values leave out spin–orbit coupling."], "structure": {"cell": {"a": 9.894, "c": 3.654}, "sites": [["Ca", "4g", 0.1766, 0.6766, 0], ["Pt", "2c", 0, 0.5, 0.5], ["Pt", "8j", 0.0665, 0.2115, 0.5], ["In", "2a", 0, 0, 0], ["Al", "4g", 0.3783, 0.8783, 0]], "relaxed_in": "r²SCAN", "starting_structure": "a calculated one from the Alexandria database"}, "values": {"mean_charges_e": {"Ca": 1.41, "Pt": -1.52, "In": 0.75, "Al": 2.02}, "charges_of_unlike_sites_e": {"Pt1": -1.93, "Pt2": -1.42}, "mean_basin_volumes_Å3": {"Ca": 12.3, "Pt": 25.3, "In": 16.6, "Al": 5.6}}, "ground_state": {"method": "r²SCAN", "program": "our DFT code", "energy_above_hull_meV_per_atom": 95, "magnetic_order": "none"}, "run_times": {"this_property": ["Our DFT code, r²SCAN single point with Bader charges (20 atoms, 252 k-points): 51 s on 16 vCPUs (Intel Xeon)."]}}